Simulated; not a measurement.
{"formula": "Mo2CoNi", "space_group": "Pmmm", "property": "relaxed structure and formation energy", "method": {"name": "r²SCAN", "program": "dft", "known_error": "On magnetic metals in our tests, it missed measured formation enthalpies by 0.08 eV per atom and volumes by 2% on average. Its competing phases and elements may have used any of our builds. Put on one zero, their energies agreed within 0.13 meV per atom in nine of ten, but about one magnetic run in fifty ended in another state."}, "notes": ["A learned potential took the relaxation's first steps, and DFT finished it. No distortion of lower symmetry was looked for, except any that an order of spins or orbitals brings, so the crystal may be unstable against one.", "The hull is built from a list of measured and predicted phases of these elements, in the same method. Most of those were relaxed by a learned potential and then loosely by DFT, which in a few left the potential's cell as it was.", "In our tests the cohesive energies of 22 transition metals missed by 0.4 eV per atom on average, and a compound carries its elements' errors in proportion.", "The states at the Fermi level are averaged over about 0.1 eV.", "The formation energy is relative to bcc Mo, ferromagnetic fcc Co (lower in r²SCAN than its usual form) and ferromagnetic fcc Ni.", "Our list of phases has no other structure of this formula, so none was compared.", "r²SCAN puts the magnetic metals Cr, Fe and Co too low in energy beside many of their compounds, so one that has been made can seem unstable, most of all where that element is among its competing phases. In our tests, the formation energies of CoSb, Co₂P, Zr₂Co, HfCo₂, FeGe, FeSi and Cr₃Si lay about 0.1 to 0.2 eV per atom above measured ones, but those of Pt's alloys with Cr or Fe (CrPt₃, FePt, FePt₃ and Fe₃Pt) lay about as far below.", "r²SCAN can give a metal moments that are too large, or that the real one lacks, and can choose the wrong order."], "structure": {"cell": {"a": 2.646, "b": 3.691, "c": 5.316}, "sites": [["Mo", "2q", 0, 0, 0.2469], ["Co", "1f", 0.5, 0.5, 0], ["Ni", "1h", 0.5, 0.5, 0.5]], "relaxed_in": "r²SCAN", "before_relaxation": {"source": "a calculated one from the Alexandria database", "space_group": "Pmmm", "cell": {"a": 2.645, "b": 3.754, "c": 5.296}, "sites": [["Mo", "2q", 0, 0, 0.2466], ["Co", "1f", 0.5, 0.5, 0], ["Ni", "1h", 0.5, 0.5, 0.5]]}}, "values": {"formation_energy_eV_per_atom": 0.079, "energy_above_hull_meV_per_atom": 99, "cohesive_energy_eV_per_atom": 5.08, "band_gap_eV": 0.0, "states_at_fermi_level_per_eV_per_atom": 0.71, "unenhanced_sommerfeld_coefficient_mJ_per_K2_per_mol_of_atoms": 1.66, "density_g_per_cm3": 9.9, "volume_Å3_per_atom": 12.98, "magnetic_order": "antiferromagnetic", "kind_of_order_is_decided_in_this_method": true, "net_moment_μB_per_formula_unit": 0.0, "dimensions_of_bonding": 3, "is_polar": false, "nearest_neighbours_Å": {"Mo–Co": 2.62, "Mo–Ni": 2.64}, "neighbours": {"Mo": "4 Co at 2.62 Å, 4 Mo (1 at 2.62, 2 at 2.65 and 1 at 2.69 Å) and 4 Ni at 2.64 Å [cuboctahedron]", "Co": "8 Mo at 2.62 Å, 2 Co at 2.65 Å and 2 Ni at 2.66 Å [cuboctahedron]", "Ni": "8 Mo at 2.64 Å, 2 Ni at 2.65 Å and 2 Co at 2.66 Å [cuboctahedron]"}, "lowest_mixture_of_other_formulas": [{"formula": "Mo", "share_of_atoms": 0.444}, {"formula": "Co3Ni", "space_group": "P6_3/mmc", "share_of_atoms": 0.333, "formation_energy_eV_per_atom": -0.021, "structure_is_from": "the Materials Project"}, {"formula": "MoNi3", "space_group": "Pmmn", "share_of_atoms": 0.222, "formation_energy_eV_per_atom": -0.054, "structure_is_from": "the Materials Project"}], "energy_above_that_mixture_meV_per_atom": 99}, "run_times": {"relaxation_and_ground_state": ["The learned potential PET-OMat, first guess at the structure, which DFT may not use (4 atoms): 11 s on 4 vCPUs (Intel Xeon).", "r²SCAN single point, 15 runs: from 6 s (4 atoms, 600 k-points, light settings) to 18 s (8 atoms, 336 k-points, spin-polarised, light settings) on 4 vCPUs (Intel Xeon), summing to 3.2 min.", "r²SCAN single point, 3 runs (spin-polarised): from 9 s (16 atoms, 180 k-points, light settings) to 14 s (8 atoms, 1,008 k-points) on 16 vCPUs, summing to 32 s.", "r²SCAN relaxation, 4 runs (spin-polarised): from 10 s (4 atoms, 700 k-points, 6 steps) to 28 s (4 atoms, 3,888 k-points, 6 steps) on 16 vCPUs (Intel Xeon), summing to 74 s.", "r²SCAN single point with band energies (8 atoms, 1,008 k-points, bands at 332 k-points, spin-polarised): 27 s on 16 vCPUs (Intel Xeon).", "Together these used 49 vCPU-minutes."]}}